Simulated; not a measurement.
{"formula": "NdRu2Ge2", "space_group": "I4/mmm", "property": "plasma frequency and Fermi velocity", "method": {"name": "r²SCAN", "program": "Our DFT code and BoltzTraP2 26.3.1", "known_error": "In our tests on 28 metals, its plasma frequencies missed the measured ones by 13% in the median and were mostly too high, most of all in the magnets Fe and FeSn, at 1.7 and 2.6 times the measured."}, "notes": ["BoltzTraP2 interpolated the bands from 210 irreducible k-points. The sums over the Fermi surface are at 300 K, without spin–orbit coupling. The plasma frequency is Drude's, unscreened. All electrons are taken to have one mean free path λ, which isn't calculated. Correlations that make electrons heavier are left out.", "The remaining notes are on the crystal's structure and ground state.", "Nd is calculated as trivalent, with its 4f electrons held in the core, so their moment and levels are left out. Its PAW file is pslibrary's, regenerated with an added f projector that was set by agreement with VASP."], "values": {"plasma_frequency_eV": 4.48, "rms_fermi_velocity_1e5_m_per_s": 5.9, "resistivity_times_mean_free_path_1e-16_ohm_m2": 15.2, "lowest_plasma_frequency_eV": 3.69, "highest_plasma_frequency_eV": 5.74, "resistivity_times_mean_free_path_along_best_axis_1e-16_ohm_m2": 9.97, "resistivity_times_mean_free_path_along_worst_axis_1e-16_ohm_m2": 20.5}, "structure": {"cell": {"a": 4.275, "c": 10.003}, "sites": [["Nd", "2a", 0, 0, 0], ["Ru", "4d", 0, 0.5, 0.25], ["Ge", "4e", 0, 0, 0.366]], "relaxed_in": "r²SCAN", "starting_structure": "a calculated one from the Materials Project"}, "ground_state": {"method": "r²SCAN", "program": "our DFT code", "energy_above_hull_meV_per_atom": 0, "magnetic_order_without_4f_moments": "none"}, "notes_on_the_results": {"notes": ["The plasma frequency is 3.69 eV in the ab plane and 5.74 along c, with a root mean square of 4.48.", "The resistivity times λ is 20.5 × 10⁻¹⁶ Ω m² in the ab plane and 9.97 along c, with a harmonic mean of 15.2."]}, "run_times": {"this_property": ["Our DFT code, r²SCAN single point with band energies, 3 runs (5 atoms, 512 k-points): from 11 s (bands at 89 k-points) to 13 s (bands at 320 k-points) on 4 vCPUs (AMD EPYC), summing to 36 s.", "BoltzTraP2, band interpolation and Boltzmann transport, 2 runs (5 atoms, 5 bands): 6 s (89 irreducible k-points) and 6 s (210 irreducible k-points) on 4 vCPUs (Intel Xeon).", "Together these used 3.2 vCPU-minutes."]}}